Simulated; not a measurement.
{"formula": "CaLa4Pt4", "space_group": "I4/m", "property": "electric field gradients and quadrupole couplings", "method": {"name": "r²SCAN", "program": "dft", "known_error": "These runs use's own PAW data, which differ from the ground state's."}, "notes": ["The gradients are for atoms at rest. Vzz is the tensor's principal value of largest size. A coupling is the size of eQVzz/h, for the isotope's tabulated quadrupole moment Q (Stone, IAEA, INDC(NDS)-0833, 2021).", "Spin–orbit coupling is left out, which can move the gradients at and beside Pt. In our tests it moved some heavy elements' by next to nothing, and Bi's in Bi₂Se₃ by over half.", "We haven't compared a gradient at Pt with measurement, so the known error doesn't cover it."], "caution": "Some of these results are doubtful; see the notes after them.", "structure": {"cell": {"a": 9.481, "c": 5.922}, "sites": [["Ca", "2a", 0, 0, 0], ["La", "8h", 0.1874, 0.3952, 0], ["Pt", "8h", 0.1034, 0.7026, 0]], "relaxed_in": "r²SCAN", "starting_structure": "a calculated one from the Alexandria database"}, "values": {"sites": {"Ca": {"Vzz_1e21_V_per_m2": 3.72, "asymmetry": 0.0, "isotope": "43Ca", "quadrupole_coupling_size_MHz": 3.67, "highest_NQR_line_MHz": 0.787}, "La": {"Vzz_1e21_V_per_m2": 5.56, "asymmetry": 0.04, "isotope": "139La", "quadrupole_coupling_size_MHz": 27.7, "highest_NQR_line_MHz": 5.93}, "Pt": {"Vzz_1e21_V_per_m2": -12.0, "asymmetry": 0.31, "Vzz_axis": "at right angles to c (along its bonds to Ca and La)"}}}, "ground_state": {"method": "r²SCAN", "program": "dft", "energy_above_hull_meV_per_atom": 39, "magnetic_order": "none"}, "notes_on_the_results": {"notes": ["By Löwdin's projections in the DFT code, Pt's d orbitals hold 9.06 electrons, and dxy + dx²−y² − (dxz + dyz)/2 − dz² is −0.05, with z along the axis of Vzz. These counts move charge from anions to cations, so they compare only between sites with like neighbours, and to about 0.03 electron. A positive imbalance makes Vzz more positive, but uneven p orbitals, which aren't counted, often outweigh it.", "The gradient at Pt is what is left of large parts that cancel.", "At Ca and La, a coarser mesh of k-points may change the gradient by up to a quarter, or by 0.04 × 10²¹ V/m² where it is small."]}, "run_times": {"this_property": ["r²SCAN single point with electric field gradients (9 atoms, 1,440 k-points): 2.1 min on 4 vCPUs (Intel Xeon).", "r²SCAN single point with electric field gradients on a coarser k-mesh as a check (9 atoms, 768 k-points): 49 s on 4 vCPUs (Intel Xeon).", "r²SCAN single point (9 atoms, 320 k-points): 32 s on 4 vCPUs (AMD EPYC).", "Together these used 14 vCPU-minutes."]}}